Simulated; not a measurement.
{"step": "BH2OC(CH3)(CHC(CH3)(O))* → BHOC(CH3)(CHC(CH3)(O))* + H*", "face": "Mo(110)", "about": "Part of a network of reactions for the thermal atomic layer deposition of Mo on itself. The slab was cut from the crystal at rev-vdW-DF2's lattice (a = 3.149 Å), and is 6.7 Å thick, with its lowest 50% of atoms held. In rev-vdW-DF2's tests of this slab with Cl, CO and an adatom, a finer k-mesh than the energies' moved an energy of adsorption by up to 0.03 eV (1.5%), a wider cell (where the site was the same) by 0.02 eV (0.8%), and more held layers by 0.02 eV (0.9%), where the percentages are of those energies' mean size. ", "method": "Plane-wave PAW DFT in our DFT code. rev-vdW-DF2 made the structures and vibrations, from starts that learned potentials proposed, and r²SCAN+rVV10, optB88-vdW and RPBE are single points on those structures. optB88-vdW is close kin to rev-vdW-DF2, so their agreement shows little, and RPBE has no dispersion, so it binds large fragments too weakly. A star marks what is adsorbed. Each fragment is alone in its cell on a clean face, where a film that grows is crowded and rough. Energies are electronic, with no zero-point energy unless they say so. The slab is Mo64, with its lowest 32 atoms held, in a cell of 1.12 nm² by 25 Å, with a dipole correction. Its k-mesh is 2×2 shifted for structures and 3×3 for energies, which are extrapolated from a Gaussian smearing of 0.2 eV. Each energy had a search for lower electronic states. rev-vdW-DF2's also tested for a magnet, and the other methods have spin only where it found one. Wavenumbers are with the slab held still, so by the reduced mass the stretch of a bond to one of its atoms is too low, by up to about half where that atom is much the lighter. Reactants and products are each at their lowest found, and apart, from runs that aren't among those timed here. Free molecules and solids were relaxed in rev-vdW-DF2 too, in cells and meshes of their own, and each method has one cutoff for them and the slab. Atoms count as bonded within 1.22 times the sum of their covalent radii plus 0.1 Å, and hollows of different stacking aren't told apart.", "search": "The learned potential PET-MAD began 18 scans and 40 guesses with the bonds half made, and refined the lowest, which it also tried at 24 other places. Another learned potential climbed from 32 copies of the lowest tops. DFT tried 3 of the lowest paths, and a lower one may exist. Moves between sites and conformers are taken to be faster than the step. One calculator jumped between all these structures, which is the likely cause of any warning on its trajectory's energy.", "known_errors": ["Against 15 barriers of small molecules on Ru, Rh, Ir and NiAl, derived from measurements (three are those of functionals that match molecular beams, one of them RPBE), the mean absolute error was 0.41 eV (46% of the mean size) in rev-vdW-DF2, 0.50 (55%) in r²SCAN+rVV10, 0.35 (39%) in optB88-vdW and 0.16 (18%) in RPBE. On average rev-vdW-DF2 put the 7 from the gas 0.56 eV (77%) too low, the 5 splittings on the surface 0.29 eV (31%) too low and the 3 recombinations 0.28 eV (22%) too high. In rev-vdW-DF2, 29 differences between them of over 0.2 eV (0.87 on average) were 58% off, and 86% had the right sign. So rev-vdW-DF2 missed our pass mark (0.2 eV and 25%, with differences under 50% off and 85% right in sign). RPBE met it. Trends between faces are barely tested. No measured case had a halogen, a precursor or a large ligand, or was on Mo or a silicide.", "A random 162 steps were searched again on PET-MAD alone, about three times as hard and from another seed. In rev-vdW-DF2 its top was over 0.1 eV lower (about 14% of a typical barrier) in 24, and that much higher in 11. Only 10 of the lower ones were converged saddles that lead to the products, and those were at most 0.5 eV lower.", "As a test of the program alone, VASP made r²SCAN+rVV10 single points on the same structures for 1099 steps of smaller fragments without spin. Its barriers differed from our DFT code's by a mean 0.004 eV (0.6% of their mean size), and by at most 0.03."], "outcome": "The top is a saddle that was converged on DFT's forces, with a negative curvature along its mode. DFT relaxations from its two sides gave the structures before and after it. Those could stop at 0.05 eV/Å, so either may be a shelf and no true minimum.", "top_above_the_reactants_eV": {"rev-vdW-DF2": 0.35, "r²SCAN+rVV10": 0.37, "optB88-vdW": 0.31, "RPBE": 0.17, "range": "0.20 eV, 67% of their mean size (0.06 eV without RPBE)"}, "top_above_the_free_molecule_eV": {"rev-vdW-DF2": -3.07, "r²SCAN+rVV10": -3.48, "optB88-vdW": -2.91, "RPBE": -1.19, "range": "2.29 eV, 86% of their mean size (0.57 eV without RPBE)", "signs": "agree"}, "reaction_energy_eV": {"rev-vdW-DF2": -0.1, "r²SCAN+rVV10": -0.08, "optB88-vdW": -0.15, "RPBE": -0.28, "range": "0.20 eV, 131% of their mean size (0.07 eV without RPBE)", "signs": "agree"}, "rates": {"about": "By transition-state theory, at kT/h over the highest in free energy of the top and the two sides, with no tunnelling, diffusion or count of equivalent paths. Where two fragments meet, a constant is per site, and is to be multiplied by both coverages. The adsorbate's atoms vibrate harmonically on a rigid slab, with imaginary modes and those under 50 cm⁻¹ raised to that, which understates the entropy of what is loosely bound.", "°C": [200, 300, 400], "forward": {"rev-vdW-DF2_zero_point_change_to_the_top_eV": -0.11, "rev-vdW-DF2_prefactor_over_the_top_at_300_°C_per_s": "4.4e+13", "log10_rate_constant_per_s": {"rev-vdW-DF2": [11.0, 11.6, 12.0], "r²SCAN+rVV10": [10.7, 11.3, 11.8], "optB88-vdW": [11.5, 11.9, 12.3], "RPBE": [13.0, 13.1, 13.1], "range": [2.3, 1.8, 1.3], "range_without_RPBE": [0.8, 0.6, 0.5]}}, "backward": {"rev-vdW-DF2_zero_point_change_to_the_top_eV": -0.02, "rev-vdW-DF2_prefactor_over_the_top_at_300_°C_per_s": "6.8e+12", "log10_rate_constant_per_s": {"rev-vdW-DF2": [8.2, 9.1, 9.7], "r²SCAN+rVV10": [8.3, 9.1, 9.7], "optB88-vdW": [8.2, 9.0, 9.6], "RPBE": [8.3, 9.0, 9.5], "range": [0.1, 0.1, 0.2], "range_without_RPBE": [0.1, 0.1, 0.1]}}, "from_the_gas": {"about": "Of an ideal gas that is trapped at every collision, and then either leaves or takes this step, on 15 sites a nm².", "collisions_per_site_and_s_at_10_Pa": [7600.0, 6900.0, 6400.0], "log10_chance_per_collision": {"rev-vdW-DF2": [0.0, 0.0, 0.0], "r²SCAN+rVV10": [0.0, 0.0, 0.0], "optB88-vdW": [0.0, 0.0, 0.0], "RPBE": [0.0, 0.0, 0.0], "range": [0.0, 0.0, 0.0], "range_without_RPBE": [0.0, 0.0, 0.0]}}}, "in_rev-vdW-DF2": {"apart": {"BH2OC(CH3)(CHC(CH3)(O))*": "B to 3 Mo; H to 1 Mo (×3); O to 1 Mo (×2); C to 2 Mo (×2); C to 1 Mo", "BHOC(CH3)(CHC(CH3)(O))*": "B to 3 Mo; H to 1 Mo; C to 1 Mo (×2); C to 2 Mo; O to 2 Mo", "H*": "H to 3 Mo"}, "along_the_path": {"before": {"eV_against_the_top_on_the_structures_mesh": -0.06, "parting_B1–H3_Å": 1.37, "bonded": "B to 3 Mo; H to 1 Mo (×2); C to 1 Mo (×2); C to 2 Mo; O to 3 Mo"}, "top": {"eV_against_the_top_on_the_structures_mesh": 0.0, "parting_B1–H3_Å": 1.69, "bonded": "B to 3 Mo; H to 1 Mo; H to 2 Mo; C to 1 Mo (×2); C to 2 Mo; O to 3 Mo"}, "after": {"eV_against_the_top_on_the_structures_mesh": -0.33, "parting_B1–H3_Å": 3.04, "bonded": "B to 3 Mo; H to 1 Mo; H to 3 Mo; C to 1 Mo (×2); C to 2 Mo; O to 2 Mo"}}, "at_the_top": {"bonds_to_the_slab_Å": {"B1–Mo(s)": [2.25, 2.39, 2.44], "H2–Mo(s)": [1.89], "H3–Mo(s)": [1.88, 2.14], "C5–Mo(s)": [2.27], "C10–Mo(s)": [2.51, 2.56], "C12–Mo(s)": [2.19], "O17–Mo(s)": [2.14, 2.16, 2.53]}, "own_bonds_Å": {"B1–H2": 1.33, "B1–O4": 1.4, "O4–C5": 1.44, "C5–C6": 1.51, "C5–C10": 1.46, "C10–C12": 1.45, "C12–C13": 1.5, "C12–O17": 1.42}, "bader_charge_e": -1.83, "bader_charges_e": {"B1": 0.92, "O4": -1.28, "C5": 0.26, "C6": 0.03, "C10": -0.2, "C12": 0.26, "C13": 0.04, "O17": -1.09}, "work_function_eV": {"clean": 4.84, "with_it": 4.41}, "d_band_centre_of_the_bonded_atoms_when_clean_eV": -0.21, "largest_move_of_a_slab_atom_Å": 0.16, "wavenumbers_cm-1": "463i 86 113 120 131 175 196 228 240 247 281 300 332 386 395 429 461 490 532 601 644 746 775 805 859 911 969 986 999 1043 1084 1142 1192 1219 1329 1343 1348 1359 1397 1411 1424 1427 1432 1641 2889 2901 2944 2964 3008 3012 3018", "structure_Å": "B1 0.00 0.00 1.69; H2 0.03 -1.33 1.80; H3 1.68 0.11 1.52; O4 -0.46 0.60 2.86; C5 -1.37 1.62 2.39; C6 -1.06 2.91 3.10; H7 -0.03 3.23 2.87; H8 -1.76 3.72 2.83; H9 -1.13 2.74 4.19; C10 -2.74 1.12 2.26; H11 -2.91 0.13 2.69; C12 -3.94 1.93 2.15; C13 -5.01 1.89 3.22; H14 -4.67 2.41 4.13; H15 -5.23 0.85 3.48; H16 -5.93 2.36 2.86; O17 -3.76 3.21 1.56; Mo(s) -1.38 1.21 0.15; Mo(s) -0.53 -1.38 0.00; Mo(s) 1.32 1.21 0.04; Mo(s) 2.29 -1.35 0.08; Mo(s) -4.12 1.18 0.10; Mo(s) -5.13 3.86 0.04; Mo(s) -2.31 3.79 0.08"}}, "notes": ["No barrier was sought between the gas and its adsorbed state."], "run_times": ["a search for a fragment's poses with the learned potential PET-MAD (81 atoms): 407 s on 16 vCPUs (AMD EPYC).", "a search for a step's saddles with the learned potential PET-MAD (81 atoms): 792 s on 16 vCPUs (AMD EPYC).", "rev-vdW-DF2 search for a saddle and its ends in our DFT code, with the learned potential PET-MAD choosing the steps, 2 runs (81 atoms): 813 to 1,311 s each on 16 vCPUs (AMD EPYC, Intel Xeon).", "rev-vdW-DF2 relaxation of a slab in our DFT code (64 atoms): 29 s on 16 vCPUs (AMD EPYC).", "rev-vdW-DF2 single point on a slab in our DFT code, with a search for lower electronic states, 3 runs (64 to 81 atoms): 20 to 312 s each on 16 vCPUs (AMD EPYC).", "r²SCAN+rVV10 single point on a slab in our DFT code, with a search for lower electronic states, 2 runs (64 to 81 atoms): 152 to 166 s each on 16 vCPUs (AMD EPYC).", "optB88-vdW single point on a slab in our DFT code, with a search for lower electronic states, 2 runs (64 to 81 atoms): 41 to 58 s each on 16 vCPUs (AMD EPYC).", "RPBE single point on a slab in our DFT code, with a search for lower electronic states, 2 runs (64 to 81 atoms): 45 to 50 s each on 16 vCPUs (AMD EPYC).", "searches for saddles and their ends with a learned potential, and not DFT (81 atoms): 16 s on one shared H100.", "rev-vdW-DF2 force constants of an adsorbate by finite differences in our DFT code, 3 runs (81 atoms): 494 to 569 s each on 16 vCPUs (AMD EPYC)."]}